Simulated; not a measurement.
{"formula": "Ba2MnNbO6", "space_group": "C2/c", "property": "refractive index and optical absorption", "method": {"name": "r²SCAN+U by independent particles, moved to HSE06's gap, without excitons, local fields, phonons or spin–orbit coupling", "program": "dft", "known_error": "We have no test on magnets, and in our tests on 54 other crystals with direct gaps over 1.2 eV, it missed the refractive index measured below the gap by 3% on average."}, "notes": ["The onsets share the error of HSE06's gap. In our tests on 44 magnetic insulators of 3d metals, HSE06 missed the measured gap, mostly an edge of absorption, by 0.7 eV on average, and was usually too wide.", "The remaining notes are on the crystal's structure and ground state.", "In our tests on oxides, the gap in r²SCAN with a U missed measured ones by 0.5 eV on average, and was about as often too wide as too narrow.", "r²SCAN+U can choose the wrong magnetic order, or give one to a crystal that really has none."], "caution": "Some of these results are doubtful; see the notes after them.", "structure": {"cell": {"a": 9.834, "b": 5.824, "c": 9.861, "beta": 107.78}, "sites": [["Ba", "8f", 0.1249, 0.2418, 0.6254], ["Mn", "4c", 0.25, 0.25, 0], ["Nb", "4e", 0, 0.2624, 0.25], ["O", "8f", 0.1185, 0.0354, 0.3701], ["O", "8f", 0.1264, 0.2673, 0.1236], ["O", "8f", 0.1266, 0.4787, 0.873]], "relaxed_in": "r²SCAN+U (U = 1.7 eV on Mn)", "starting_structure": "a calculated one from the Materials Project"}, "values": {"refractive_index_at_long_wavelengths": 2.22, "electronic_permittivity": 4.95, "refractive_index_at_589_nm": 2.34, "refractive_index_at_589_nm_by_polarisation": {"at 33° from a": 2.31, "along b": 2.33, "at 51° from c": 2.36}, "birefringence_at_long_wavelengths": 0.027, "birefringence_at_589_nm": 0.051, "abbe_number": null, "onset_of_direct_absorption_at_1_per_μm_eV": 2.82, "onset_above_band_gap_eV": 0.14, "onset_of_direct_absorption_at_10_per_μm_eV": 3.14, "direct_absorption_at_589_nm_per_μm": 0, "efficiency_of_an_ideal_solar_cell_0.5_μm_thick_by_direct_absorption_percent": 7.1}, "ground_state": {"method": "r²SCAN+U", "program": "dft", "energy_above_hull_meV_per_atom": 2, "magnetic_order": "antiferromagnetic"}, "notes_on_the_results": {"notes": ["Every transition is moved up by 1.46 eV, which makes the least direct gap 2.68 eV, as in HSE06. That is also its band gap.", "The transition across r²SCAN+U's least direct gap is forbidden or nearly so: its Kane energy 2|p|²/m is under 0.01 eV. The first transition at that point whose mean Kane energy is 1 eV or more lies 1.89 eV higher.", "Some polarisation reaches 1 per μm at 2.76 eV, and at 3.11 eV all of them do, a spread of 0.35 eV. The first polarisation lies at 54° from c and the last at 34° from c, 88° apart.", "Up to 10 eV, the mean ε₂, smoothed, has peaks of 3.3 at 3.3 eV, 1.5 at 4.6 eV and 7.4 at 6.6 eV.", "The mean index rises by 0.1239 from 656 to 486 nm, for an Abbe number of 10.8, which doesn't count, since the crystal absorbs at or near those wavelengths.", "Sunlight (AM1.5G) offers 4.2 mA/cm² above the band gap of 2.68 eV, of which a film 500 nm thick on a mirror, with no reflection at its front, absorbs 3.2. With only the radiative loss of a perfect absorber with that gap, a film's efficiency would be 7.1%. That is as uncertain as the absorption near the edge.", "The shift exceeds the gap that it corrects, so the strength of the absorption near the edge is uncertain. Where that absorption is strong, the index is uncertain too, even at long wavelengths. In a magnet one shift for all transitions is crude, and those within an ion's own shell, which colour many such crystals, are missing."]}, "run_times": {"this_property": ["HSE06 single point with band energies (40 atoms, 18 k-points, bands at 8 k-points, spin-polarised): 79 s on 32 vCPUs (AMD EPYC).", "r²SCAN+U single point with independent-particle optics, 2 runs (40 atoms, 96 k-points, spin-polarised): 3.8 min (1 k-point for the optics, 131 empty bands) and 1.8 h (197 empty bands) on 16 vCPUs (AMD EPYC).", "Together these used 31 vCPU-hours."]}}